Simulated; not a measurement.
{"formula": "LiAgIn2S4", "space_group": "I-4", "property": "band gap under pressure", "method": {"name": "r²SCAN, from cells of slightly less and more volume with the shape and atoms relaxed, at 0 K", "program": "dft", "known_error": "In our tests of r²SCAN on nine mostly stiff crystals without moments, the gap's dE/d ln V was on average 1.0 eV from the measured one and its dE/dP 7 meV per GPa, though a soft crystal's error per GPa can be many times that."}, "notes": ["The remaining notes are on the crystal's structure and ground state.", "r²SCAN puts Cu's and Ag's filled d levels too high, so such a compound's gap is typically 0.6 to 1.1 eV too narrow, and can close."], "caution": "Some of these results are doubtful; see the notes after them.", "values": {"gap_slope_with_pressure_meV_per_GPa": null, "gap_slope_with_log_volume_eV": null, "least_direct_gap_slope_with_log_volume_eV": null, "hydrostatic_bulk_modulus_GPa": 47.8}, "structure": {"cell": {"a": 5.807, "c": 11.26}, "sites": [["Li", "2a", 0, 0, 0], ["Ag", "2c", 0, 0.5, 0.25], ["In", "2b", 0, 0, 0.5], ["In", "2d", 0, 0.5, 0.75], ["S", "8g", 0.2416, 0.254, 0.8791]], "relaxed_in": "r²SCAN", "starting_structure": "a calculated one, made by putting other elements into a structure from the Materials Project or the Crystallography Open Database and relaxing it with the learned potential PET-OMat"}, "ground_state": {"method": "r²SCAN", "program": "dft", "energy_above_hull_meV_per_atom": 0, "band_gap_eV": 1.75, "magnetic_order": "none"}, "notes_on_the_results": {"notes": ["With 2% less and more volume (steps of 0.02 in ln V), and the shape and atoms relaxed, the pressure changes by +1.00 and −0.91 GPa, which is a bulk modulus of 47.8 GPa. Each 1% of volume changes a by 0.37% and c by 0.25%.", "The r²SCAN gap changes by +34 meV when squeezed and by −46 meV when stretched. Those make no single slope. The squeezed side alone gives a dE/d ln V of −1.72 eV and the stretched side −2.31, and neither counts as a result.", "The least direct gap changes by +34 meV when squeezed and by −46 meV when stretched. Those make no single slope. The squeezed side alone gives a dE/d ln V of −1.72 eV and the stretched side −2.31, and neither counts as a result."]}, "run_times": {"this_property": ["r²SCAN relaxation in a fixed cell, 5 runs (8 atoms, 200 k-points): from 6 s (3 steps) to 15 s (4 steps) on 16 vCPUs, summing to 46 s.", "r²SCAN single point with band energies, 3 runs (8 atoms, 4×4×4 k-mesh, bands at 44 k-points): 17 to 20 s each on 4 vCPUs (Intel Xeon), summing to 57 s.", "Together these used 16 vCPU-minutes."]}}